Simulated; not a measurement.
{"formula": "Cs2TiS3", "space_group": "Cmcm", "property": "band gap", "method": {"name": "HSE06, without phonons or spin–orbit coupling, but for the values that name the coupling", "program": "dft", "known_error": "In our tests on 150 semiconductors to which it gave 1 to 4 eV, HSE06 missed the measured gap by 0.3 eV on average, and was up to about 1 eV too narrow in ionic ones."}, "notes": ["Coordinates of k are in the reciprocal axes of the conventional cell."], "values": {"band_gap_eV": 2.23, "gap_type": "direct", "valence_top_at": "zone-boundary point k = (1, 0, 0)", "conduction_bottom_at": "zone-boundary point k = (1, 0, 0)", "least_direct_gap_eV": 2.23, "band_gap_with_spin_orbit_eV": 2.23}, "structure": {"cell": {"a": 12.48, "b": 9.035, "c": 6.523}, "sites": [["Cs", "8g", 0.1552, 0.161, 0.25], ["Ti", "4c", 0, 0.5786, 0.25], ["S", "4c", 0, 0.8253, 0.25], ["S", "8e", 0.3712, 0, 0]], "relaxed_in": "r²SCAN+rVV10", "starting_structure": "a calculated one from the Open Quantum Materials Database"}, "ground_state": {"method": "r²SCAN+rVV10", "program": "dft", "energy_above_hull_meV_per_atom": 0, "band_gap_eV": 1.53, "magnetic_order": "none"}, "notes_on_the_results": {"notes": ["Spin–orbit coupling doesn't change the gap in r²SCAN on this structure, and so is taken not to change HSE06's.", "The remaining notes are on the crystal's structure and ground state.", "The crystal's relaxation began in space group C2/c with 12 atoms in the primitive cell, and ended within 0.03 Å of the higher symmetry of space group Cmcm."]}, "run_times": {"this_property": ["HSE06 single point with band energies (12 atoms, 36 k-points, bands at 1 k-point): 26 s on 16 vCPUs (Intel Xeon).", "r²SCAN single point, 2 runs (12 atoms): 11 s (30 k-points) and 21 s (96 k-points) on 4 vCPUs (Intel Xeon).", "r²SCAN single point with band energies (12 atoms, 30 k-points, bands at 67 k-points): 15 s on 16 vCPUs (Intel Xeon).", "r²SCAN single point with band energies (12 atoms, 30 k-points, bands at 5 k-points): 13 s on 4 vCPUs (Intel Xeon).", "r²SCAN+SOC single point with band energies (12 atoms, 30 k-points, with a search for the band edges over many further k-points): 7 s on 16 vCPUs (AMD EPYC).", "Together these used 16 vCPU-minutes.", "Of these, the runs added for a study of the band edges with spin–orbit coupling (methods run: r²SCAN, r²SCAN+SOC) used 8.9 vCPU-minutes.", "A calculation may also rest on runs that weren't added for it."]}}